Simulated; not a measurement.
{"material": "amorphous SiO₂/largely crystalline HfO₂ with an oxide layer of Pa", "family": "dipole layers between amorphous silica and largely crystalline hafnia", "design": {"dopant": "Pa", "codopant": null, "share": 50}, "added_cations_1e14_per_cm2": {"Pa": 7.26}, "method": "Learned potentials made this structure. NEP89 quenched the two films, and PET-MAD relaxed them, and then, with every mass set to 25 u, melted the middle of the stack at 5000 K, held it at 3200 K for 4.5 ps, cooled it to 1400 K in 9 ps and then to 100 K, and relaxed it. r²SCAN at 500 eV (PAW, Γ point, dipole correction) then relaxed it for up to 12 steps, towards 0.12 eV/Å. Atoms tagged 0 stayed where the potentials put them, and those tagged 2 moved as one body. The undoped stacks' and crystalline oxides' values were calculated beforehand in the DFT code, with the same PAW files. A threshold shift is the vacuum step of a blank, which is the same stack with a layer of HfO₂, less this stack's.", "check_against_measurements": "This method missed its check: for six elements, differences between mean shifts were 0.32 V off, where 0.25 was allowed and predicting no change gives 0.44. That supports a large change's direction, and not its size. The other quantities are unchecked. No measured shift was compared for Pa.", "limits": "There is no silicon channel, gate metal or fixed charge, and the layer was put at the interface by hand. The potentials have no explicit long-range electrostatics. PET-MAD's energies favour large dipoles more than r²SCAN's do, so it probably exaggerates differences between layers. The slab's free faces can set its gap. The melt's height is fixed by an assumed volume for each oxide, which the added thickness mostly repeats.", "note": "This is one small glass. Its step scatters from glass to glass by 0.6 to 1.2 V, depending on the layer, so only the mean of many is a prediction. A state's shares are as the DFT code divides it among the atoms, and another division would give other shares.", "zero_of_the_shifts": "The blank only adds HfO₂ to HfO₂, which should shift nothing, yet its vacuum step lies 0.26 ± 0.05 V from that of the stack with no layer, for an unknown cause. So the zero of these shifts is unsure by about that much, and those from the blank were mostly more negative than the measured ones.", "threshold_shift_of_all_cells_V": {"mean": -0.263, "standard_error": 0.056, "cells": 127, "mean_from_the_stack_with_no_layer": 0.001}, "r2SCAN": {"vacuum_step_hafnia_less_silica_eV": -1.368, "slab_gap_eV": 2.707, "highest_filled_state_shares": {"O": 0.95, "Si": 0.0, "Hf": 0.04, "Pa": 0.0}, "lowest_empty_state_shares": {"O": 0.1, "Si": 0.0, "Hf": 0.01, "Pa": 0.9}, "threshold_shift_V": -0.176, "largest_force_left_eV_per_angstrom": 0.104, "dopants": {"Pa": {"effective_coordination_number": 4.87, "oxygen_bond_angstrom": 2.143, "share_of_its_oxygens_on_Si": 0.33, "share_of_its_oxygens_on_Hf": 0.37}}, "Si_O_Si_bridges": 43, "oxygens_on_one_Si": 10, "O_O_bonds": 0}, "structure_from_the_learned_potentials": {"cell_angstrom": [10.5, 10.5, 30.0], "elements": "O Si Si Si O O O Si O O O O O O O Si O O Si Si O O Si O O Si O O Si O Si O Si O Si O O O Si O O O O O Si Si O O O Si O O O O Si O O Si O O O O O Si O Si O Si Si Si O O O O O Hf O Hf O O Hf Hf Hf Hf Hf O O O Hf O O O O Hf O Hf O O O O O O O O O O O O O Hf O Hf Hf O Hf Hf O O O O Hf Hf O O O Hf O O Hf O Hf Hf Hf O O O Hf O O O O Hf O O O O O Pa O Pa O Pa O Pa O Pa O O O O O O O Pa Pa O O O O O Pa O", "tags": "1110101001101010110001001000111010000111111011110110101010000101001110101111211111112121212222212212122212221221222111112111222111222211221221211111111111111111111111111111", "positions_angstrom": [[9.793, 6.316, 15.384], [7.504, 9.332, 10.453], [2.129, 8.622, 11.276], [6.634, 8.382, 7.607], [2.316, 6.111, 14.247], [3.826, 2.789, 8.922], [8.542, 0.076, 10.448], [9.465, 2.589, 8.374], [0.504, 2.255, 7.91], [7.879, 5.582, 13.578], [2.062, 7.546, 10.012], [0.215, 10.23, 7.868], [6.266, 9.534, 11.435], [9.564, 5.928, 6.187], [5.026, 1.005, 12.445], [0.152, 10.073, 6.232], [2.033, 3.185, 10.847], [5.346, 3.135, 11.081], [8.408, 1.641, 5.938], [4.251, 2.934, 7.382], [5.741, 6.997, 7.608], [4.735, 9.138, 13.418], [5.97, 5.375, 7.529], [7.142, 5.053, 6.466], [5.362, 5.724, 14.444], [5.689, 0.572, 6.2], [8.088, 7.968, 7.063], [10.138, 7.206, 8.497], [1.451, 1.746, 11.328], [2.116, 8.527, 12.911], [5.556, 4.627, 10.431], [8.391, 1.663, 7.572], [2.834, 4.038, 9.7], [6.766, 9.087, 9.049], [2.854, 0.858, 6.245], [1.548, 0.157, 5.573], [4.211, 0.313, 5.53], [1.339, 0.784, 10.042], [9.838, 7.756, 11.534], [7.69, 7.822, 14.951], [4.007, 5.082, 10.12], [6.248, 10.46, 15.219], [1.636, 5.095, 9.124], [4.683, 4.481, 7.082], [8.735, 6.774, 14.235], [4.82, 9.934, 12.01], [6.099, 5.463, 11.724], [9.183, 2.49, 9.959], [3.076, 2.492, 6.32], [4.747, 9.915, 14.844], [10.445, 6.388, 10.879], [6.43, 4.784, 8.965], [8.403, 8.057, 10.866], [9.149, 4.119, 7.978], [6.353, 5.09, 13.327], [2.651, 0.53, 7.856], [3.575, 9.431, 11.037], [9.586, 7.378, 6.964], [9.504, 0.503, 5.539], [8.792, 3.213, 5.539], [6.974, 1.133, 5.349], [6.243, 3.416, 13.48], [6.045, 9.573, 6.694], [5.031, 2.617, 12.615], [5.433, 1.809, 7.236], [8.686, 4.574, 6.484], [10.438, 1.602, 11.953], [8.971, 1.45, 11.198], [0.846, 6.517, 9.522], [1.196, 0.878, 8.489], [8.549, 9.707, 17.018], [10.424, 8.464, 6.067], [8.432, 2.641, 20.93], [3.367, 2.698, 19.074], [8.592, 5.109, 20.888], [8.593, 6.467, 19.432], [10.276, 1.258, 22.836], [1.766, 6.644, 19.233], [5.135, 10.456, 20.835], [8.456, 7.898, 20.926], [3.232, 4.041, 20.532], [10.164, 3.744, 20.422], [10.424, 9.241, 20.485], [6.878, 9.449, 20.518], [6.776, 5.037, 24.224], [10.363, 7.661, 19.125], [5.027, 8.989, 24.589], [5.273, 6.546, 17.177], [5.027, 7.621, 23.118], [5.082, 2.423, 16.276], [3.271, 3.786, 22.639], [6.775, 6.505, 22.83], [10.279, 3.786, 22.642], [10.275, 5.035, 24.227], [3.274, 1.257, 22.833], [8.838, 0.797, 18.406], [5.023, 3.74, 24.589], [1.528, 8.986, 24.59], [6.476, 8.25, 18.911], [10.275, 6.505, 22.834], [7.607, 4.595, 16.372], [1.528, 3.739, 24.601], [1.525, 0.928, 24.651], [8.525, 0.932, 24.65], [3.432, 0.344, 14.902], [8.522, 6.184, 24.648], [6.783, 3.784, 22.641], [5.027, 0.93, 24.643], [5.084, 2.605, 21.027], [5.026, 2.371, 23.118], [6.783, 9.034, 22.635], [1.692, 1.341, 19.099], [1.525, 7.62, 23.116], [1.524, 6.182, 24.648], [8.526, 7.622, 23.116], [3.365, 9.328, 20.53], [8.41, 7.142, 17.461], [3.363, 7.936, 19.061], [10.278, 2.298, 18.899], [1.608, 7.871, 20.96], [10.276, 10.282, 24.222], [5.049, 1.417, 19.369], [9.397, 10.44, 14.26], [1.393, 5.082, 20.481], [3.277, 6.506, 22.834], [6.778, 10.286, 24.22], [10.278, 9.035, 22.634], [9.157, 3.178, 14.529], [6.793, 4.01, 20.573], [3.422, 5.425, 18.974], [1.525, 2.373, 23.125], [8.528, 2.375, 23.123], [3.275, 10.282, 24.22], [8.531, 3.74, 24.6], [6.252, 3.07, 18.799], [1.016, 1.61, 14.644], [3.274, 5.035, 24.225], [6.779, 1.257, 22.831], [5.056, 7.922, 21.021], [5.027, 6.182, 24.651], [8.529, 8.989, 24.592], [5.024, 6.652, 19.422], [3.275, 9.034, 22.634], [1.046, 3.982, 16.104], [3.454, 0.178, 18.978], [2.319, 0.925, 12.372], [2.073, 1.627, 17.104], [8.088, 1.456, 14.566], [9.616, 7.574, 13.124], [1.159, 10.286, 13.832], [8.553, 1.939, 16.74], [9.669, 4.092, 16.434], [4.595, 8.674, 15.924], [6.754, 8.426, 16.724], [3.738, 3.031, 13.519], [10.286, 8.166, 16.826], [6.793, 5.565, 19.104], [5.02, 5.145, 20.847], [0.148, 10.214, 18.532], [1.501, 2.598, 20.902], [0.431, 8.985, 11.268], [8.732, 10.364, 20.352], [1.499, 6.875, 17.206], [2.87, 2.494, 15.483], [5.667, 4.235, 16.979], [1.144, 9.088, 15.677], [3.622, 4.563, 16.354], [1.565, 10.413, 20.668], [9.851, 4.983, 18.659], [6.789, 0.404, 18.862], [3.49, 6.59, 15.536], [7.932, 1.656, 12.389]]}, "structure_after_r2SCAN": {"cell_angstrom": [10.5, 10.5, 30.0], "elements": "O Si Si Si O O O Si O O O O O O O Si O O Si Si O O Si O O Si O O Si O Si O Si O Si O O O Si O O O O O Si Si O O O Si O O O O Si O O Si O O O O O Si O Si O Si Si Si O O O O O Hf O Hf O O Hf Hf Hf Hf Hf O O O Hf O O O O Hf O Hf O O O O O O O O O O O O O Hf O Hf Hf O Hf Hf O O O O Hf Hf O O O Hf O O Hf O Hf Hf Hf O O O Hf O O O O Hf O O O O O Pa O Pa O Pa O Pa O Pa O O O O O O O Pa Pa O O O O O Pa O", "tags": "1110101001101010110001001000111010000111111011110110101010000101001110101111211111112121212222212212122212221221222111112111222111222211221221211111111111111111111111111111", "positions_angstrom": [[9.962, 6.124, 15.294], [7.564, 9.311, 10.429], [2.241, 8.568, 11.224], [6.634, 8.382, 7.607], [2.465, 5.927, 14.162], [3.826, 2.789, 8.922], [8.586, 0.071, 10.429], [9.465, 2.589, 8.374], [0.504, 2.255, 7.91], [8.022, 5.475, 13.51], [2.103, 7.553, 9.93], [0.215, 10.23, 7.868], [6.359, 9.455, 11.461], [9.564, 5.928, 6.187], [5.13, 0.968, 12.379], [0.152, 10.073, 6.232], [2.079, 3.16, 10.863], [5.379, 3.116, 11.057], [8.408, 1.641, 5.938], [4.251, 2.934, 7.382], [5.741, 6.997, 7.608], [4.825, 9.112, 13.413], [5.97, 5.375, 7.529], [7.142, 5.053, 6.466], [5.466, 5.851, 14.208], [5.689, 0.572, 6.2], [8.088, 7.968, 7.063], [10.138, 7.206, 8.497], [1.511, 1.71, 11.328], [2.277, 8.404, 12.849], [5.582, 4.605, 10.406], [8.391, 1.663, 7.572], [2.854, 4.028, 9.711], [6.766, 9.087, 9.049], [2.854, 0.858, 6.245], [1.548, 0.157, 5.573], [4.211, 0.313, 5.53], [1.364, 0.768, 10.033], [9.927, 7.752, 11.519], [7.852, 7.652, 14.98], [4.025, 5.067, 10.151], [6.448, 10.442, 15.158], [1.662, 5.077, 9.113], [4.683, 4.481, 7.082], [8.888, 6.649, 14.192], [4.909, 9.893, 11.988], [6.229, 5.444, 11.635], [9.201, 2.49, 9.964], [3.076, 2.492, 6.32], [4.945, 9.86, 14.851], [10.528, 6.386, 10.867], [6.43, 4.784, 8.965], [8.503, 8.062, 10.837], [9.149, 4.119, 7.978], [6.477, 5.065, 13.219], [2.651, 0.53, 7.856], [3.678, 9.393, 10.991], [9.586, 7.378, 6.964], [9.504, 0.503, 5.539], [8.792, 3.213, 5.539], [6.974, 1.133, 5.349], [6.302, 3.415, 13.432], [6.045, 9.573, 6.694], [5.1, 2.578, 12.583], [5.433, 1.809, 7.236], [8.686, 4.574, 6.484], [10.497, 1.578, 11.943], [9.028, 1.434, 11.193], [0.879, 6.508, 9.483], [1.196, 0.878, 8.489], [8.825, 9.461, 16.918], [10.424, 8.464, 6.067], [8.757, 2.395, 20.91], [3.726, 2.461, 19.038], [8.927, 4.879, 20.844], [8.87, 6.222, 19.371], [10.631, 1.006, 22.797], [2.159, 6.401, 19.134], [5.484, 10.21, 20.767], [8.845, 7.653, 20.901], [3.581, 3.794, 20.498], [10.479, 3.481, 20.37], [10.739, 8.932, 20.438], [7.235, 9.201, 20.511], [7.131, 4.785, 24.185], [10.704, 7.32, 19.074], [5.382, 8.737, 24.55], [5.67, 6.443, 17.134], [5.382, 7.369, 23.08], [5.13, 2.246, 16.484], [3.627, 3.534, 22.6], [7.131, 6.252, 22.791], [10.634, 3.534, 22.603], [10.63, 4.783, 24.188], [3.629, 1.005, 22.794], [9.159, 0.518, 18.319], [5.378, 3.487, 24.55], [1.884, 8.733, 24.551], [6.944, 7.892, 18.989], [10.63, 6.253, 22.795], [7.678, 4.226, 16.272], [1.883, 3.486, 24.562], [1.88, 0.676, 24.612], [8.881, 0.68, 24.611], [3.64, 0.294, 14.951], [8.877, 5.931, 24.609], [7.138, 3.532, 22.602], [5.382, 0.678, 24.604], [5.43, 2.35, 20.978], [5.381, 2.119, 23.079], [7.138, 8.782, 22.596], [2.046, 1.128, 19.088], [1.88, 7.368, 23.077], [1.88, 5.93, 24.609], [8.882, 7.37, 23.077], [3.687, 9.09, 20.503], [8.726, 6.936, 17.4], [3.748, 7.695, 19.043], [10.582, 1.935, 18.977], [1.965, 7.604, 20.893], [10.631, 10.03, 24.183], [5.394, 1.147, 19.3], [9.547, 10.33, 14.116], [1.731, 4.813, 20.306], [3.633, 6.254, 22.795], [7.133, 10.033, 24.181], [10.633, 8.782, 22.596], [9.349, 3.012, 14.485], [7.137, 3.74, 20.546], [3.841, 5.161, 18.884], [1.88, 2.121, 23.086], [8.883, 2.123, 23.084], [3.63, 10.03, 24.181], [8.886, 3.488, 24.561], [6.621, 2.777, 18.777], [1.212, 1.426, 14.655], [3.63, 4.782, 24.186], [7.134, 1.004, 22.792], [5.404, 7.698, 21.005], [5.383, 5.93, 24.612], [8.884, 8.736, 24.553], [5.394, 6.428, 19.444], [3.63, 8.782, 22.594], [1.231, 3.8, 16.111], [3.777, -0.07, 18.938], [2.373, 0.829, 12.337], [2.231, 1.46, 17.131], [8.231, 1.33, 14.549], [9.714, 7.528, 13.106], [1.238, 10.15, 13.754], [8.921, 1.733, 16.684], [9.807, 3.968, 16.35], [4.881, 8.59, 15.91], [6.985, 8.231, 16.774], [3.809, 2.914, 13.508], [10.589, 7.992, 16.848], [7.091, 5.259, 19.044], [5.36, 4.914, 20.84], [0.411, 9.828, 18.412], [1.876, 2.374, 20.873], [0.542, 8.98, 11.314], [9.069, 10.111, 20.277], [1.854, 6.729, 17.13], [2.971, 2.395, 15.497], [5.793, 4.034, 17.126], [1.316, 8.869, 15.518], [3.94, 4.502, 16.163], [1.858, 10.14, 20.592], [10.026, 4.642, 18.578], [7.097, 0.063, 18.73], [3.7, 6.531, 15.344], [8.006, 1.613, 12.416]]}, "run_times": ["melt and quench of 2 cells with the learned potential PET-MAD, 64 runs (172 atoms): 2,159 to 5,336 s each on 4 vCPUs (AMD EPYC, Intel Xeon).", "r²SCAN relaxation, 128 runs (172 atoms): 265 to 5,356 s each on 16 vCPUs (AMD EPYC, Intel Xeon).", "HSE06 single point, 4 runs (172 atoms): 489 to 1,378 s each on 16 vCPUs (AMD EPYC, Intel Xeon)."]}